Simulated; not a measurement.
{"subject": "Diffusion of Si along the Σ5 (310)[001] symmetric tilt boundary of Au (fcc)", "series": ["Solutes and the host's own atoms diffusing along the Σ5 (310)[001] symmetric tilt boundary of Au (fcc), in which the moving element changes", "Diffusion of Si along grain boundaries of Au (fcc), in which the boundary changes", "Diffusion of Si along the Σ5 (310)[001] symmetric tilt boundary of metals, in which the host changes"], "method": "Plane-wave PAW r²SCAN, at a cutoff of 420 eV, with no spin–orbit coupling, zero-point energy, tunnelling or entropy. The periodic cell has 74 sites and one defect, 7.7 Å from its images. Its size is fixed, as are the atoms at its second boundary, 12.4 Å away. The perfect crystal's cell has 108 sites, and meshes that are about as dense. A learned potential proposed the defect's forms and the hops between them, some of several atoms at once, within about 4.5 Å of the boundary. An optimiser of ours then relaxed on r²SCAN's forces the forms that might be lowest, and the forms and saddles of the lowest routes, aiming at 0.03 eV/Å, on 6 k-points and with a Gaussian smearing of 0.25 eV. Those runs had no spin. It passed by those of the host's hops that the potential, corrected by the case's DFT results, put about 0.3 eV or more under their route's top. For some lesser hop it found only a path that stays under the route's top, and no saddle. Hops in which atoms pass from site to site in a ring round the cell were left out. Each relaxed hop was traced from end to end, in steps that move no atom by more than about 1 Å, so a short one may have no points but its ends and its top. No frequencies were calculated. Each energy is a single point on 43 k-points, with a search for lower electronic states, extrapolated from a smearing of 0.15 eV. There the program solves a few k-points and interpolates to the rest, and the search's trials take a coarser mesh. The other methods are such single points on r²SCAN's deciding structures, on 43 k-points, scaled to their own volume of Au: PBEsol (330 eV, lengths × 0.9893) and RPBE (330 eV, lengths × 1.0183). Lengths, charges and moments are r²SCAN's. A route is a chain of hops that carries Si on without end, at least partly along the named direction, and its migration barrier is its highest point over that defect's lowest form. A guest and its vacancy or extra atom travel together, within about half the cell's width, so routes on which they part are left out. Each activation energy counts from the lowest state in its own cell, so where the boundary binds the mover it can have a higher one than the crystal and still carry more. An activation energy adds the cost of forming that defect from the lowest state of Si in the same cell, with the host's atoms taken from or given to the perfect crystal.", "known_errors": "In random cases without a gap, a second search, twice as hard and on another potential, changed the easiest direction's value by 0.03 eV on average (2% of the mean value), and by over 0.1 eV in 4 of 32, and the other direction's by 0.02 eV on average (1% of the mean value), and by over 0.1 eV in 3 of 32. In tests, mostly of metals' grain boundaries, a new search in a cell of about twice the area changed the easiest direction's value by 0.15 eV on average (8% of the mean value), and by over 0.1 eV in 7 of 12, and the other direction's by 0.13 eV on average (6% of the mean value), and by over 0.1 eV in 3 of 11. One ordered boundary or interface at 0 K isn't a real one, which is more disordered and has many routes.", "lab_check": "This sort missed its lab check, of activation energies in metals. Differences between guests in one metal were off by 0.41 eV, or 148% of their measured size. Differences between metals' self-diffusion were off by 0.50 eV, or 54% of their measured size. Most guests' measurements are of the triple product, which includes segregation, and were compared with the route's top over the guest in the perfect crystal. The median of three of our higher-energy boundaries stood for a polycrystal. Each was taken in its easiest direction, though a real polycrystal needs the harder ones too.", "clean_boundary": {"method": "r²SCAN", "crystal": "fcc", "sigma": 5, "disorientation_deg": 36.87, "energy_J_m2": 0.393, "excess_volume_A": 0.33, "work_of_separation_J_m2": 1.78, "roomiest_hole_radius_A": 2.22, "roomiest_hole_radius_in_the_bulk_A": 2.06, "repeat_in_coincidence_cells": 2, "found_by": "A search of 6,749 trials on interatomic potentials, ranked by the learned PET-MAD, varied the grains' slide, the boundary's number of atoms and its repeat, at the crystal's composition. r²SCAN relaxed the lowest candidates, and this is the lowest of those that ended soundly, or the simplest that ties with it. Another form lies within 3% of its energy."}, "doubts": ["Some of these results are doubtful; see the notes after them."], "in_the_perfect_crystal": [{"defect": "Si on a site", "searched": {"PET-MAD": {"starts": 5, "forms": 1}, "r²SCAN": {"forms": 1}}, "forms": [{"form": "A", "Si": {"neighbours_A": {"Au": [2.64, 2.67, 2.68, 2.7, 2.8, 2.8, 2.9, 2.91, 3.14, 3.17, 3.19, 3.22]}, "next_atom_beyond_those_A": 3.81, "Voronoi_volume_A3": 16.8, "from_the_nearest_Au_site_A": 0.37, "Bader_charge_e": 0.62}, "over_the_lowest_form_eV": {"r²SCAN": 0.0}}], "lowest_form_over_the_lowest_state_of_Si_here_eV": {"r²SCAN": 0.0, "PBEsol": 0.0, "RPBE": 0.0}}, {"defect": "Si in place of Au, with one Au vacancy", "searched": {"PET-MAD": {"starts": 20, "forms": 8, "paths": 284}, "r²SCAN": {"forms": 4, "paths": 7, "further_tops_looked_at": 47}}, "forms": [{"form": "A", "Si": {"neighbours_A": {"Au": [2.44, 2.45, 2.51, 2.51, 2.64, 2.67]}, "next_atom_beyond_those_A": 3.7, "Voronoi_volume_A3": 18.9, "from_the_nearest_Au_site_A": 1.52, "Bader_charge_e": 0.99}, "emptiest_Au_site_before_it_was_emptied": {"neighbours_A": {"Au": [2.92, 2.92, 2.92, 2.92, 2.92, 2.92, 2.92, 2.92, 2.92, 2.92, 2.92, 2.92]}, "next_atom_beyond_those_A": 4.12, "Voronoi_volume_A3": 17.5}, "nearest_atom_to_that_site_now_A": 1.56, "Si_to_that_A": 1.56, "over_the_lowest_form_eV": {"r²SCAN": 0.0}}, {"form": "B", "Si": {"neighbours_A": {"Au": [2.47, 2.48, 2.51, 2.52, 2.67]}, "next_atom_beyond_those_A": 3.31, "Voronoi_volume_A3": 19.1, "from_the_nearest_Au_site_A": 0.92, "Bader_charge_e": 0.91}, "emptiest_Au_site_before_it_was_emptied": {"neighbours_A": {"Au": [2.92, 2.92, 2.92, 2.92, 2.92, 2.92, 2.92, 2.92, 2.92, 2.92, 2.92, 2.92]}, "next_atom_beyond_those_A": 4.12, "Voronoi_volume_A3": 17.5}, "nearest_atom_to_that_site_now_A": 2.04, "Si_to_that_A": 2.04, "over_the_lowest_form_eV": {"r²SCAN": 0.0}}, {"form": "C", "Si": {"neighbours_A": {"Au": [2.5, 2.57, 2.61, 2.67, 2.69, 2.72, 2.74, 3.11, 3.24, 3.28, 3.28]}, "next_atom_beyond_those_A": 3.78, "Voronoi_volume_A3": 16.3, "from_the_nearest_Au_site_A": 0.39, "Bader_charge_e": 0.84}, "emptiest_Au_site_before_it_was_emptied": {"neighbours_A": {"Au": [2.92, 2.92, 2.92, 2.92, 2.92, 2.92, 2.92, 2.92, 2.92, 2.92, 2.92, 2.92]}, "next_atom_beyond_those_A": 4.12, "Voronoi_volume_A3": 17.5}, "nearest_atom_to_that_site_now_A": 2.36, "Si_to_that_A": 2.91, "over_the_lowest_form_eV": {"r²SCAN": 0.03}}], "lowest_form_over_the_lowest_state_of_Si_here_eV": {"r²SCAN": 0.23, "PBEsol": 0.53, "RPBE": 0.2}, "main_hops": [{"hop": 1, "between_forms": ["A", "A"], "atoms_that_move_A": [["Si", 0.97]], "Si_at_the_top": {"neighbours_A": {"Au": [2.52, 2.53, 2.53, 2.53]}, "next_atom_beyond_those_A": 2.92, "Voronoi_volume_A3": 19.0, "Bader_charge_e": 0.81}, "top_over_its_two_ends_eV": {"r²SCAN": [0.01, 0.01]}, "top_over_the_lowest_form_eV": {"r²SCAN": 0.01}}, {"hop": 2, "between_forms": ["A", "A"], "atoms_that_move_A": [["Au", 2.78], ["Si", 1.67]], "Si_at_the_top": {"neighbours_A": {"Au": [2.43, 2.59, 2.61, 2.62, 2.63, 2.74, 2.76]}, "next_atom_beyond_those_A": 3.07, "Voronoi_volume_A3": 15.6, "Bader_charge_e": 0.9}, "top_over_its_two_ends_eV": {"r²SCAN": [0.06, 0.06]}, "top_over_the_lowest_form_eV": {"r²SCAN": 0.06}}], "lowest_route_in_any_direction": {"hops_in_a_repeat": 6, "repeat_A": 4.13, "highest_hop": 2, "migration_barrier_eV": {"r²SCAN": 0.06, "PBEsol": 0.09, "RPBE": 0.01}}}, {"defect": "Si as an interstitial, or on a site beside an interstitial Au atom", "searched": {"PET-MAD": {"starts": 40, "forms": 2, "paths": 22}, "r²SCAN": {"forms": 2, "paths": 2, "further_tops_looked_at": 4}}, "forms": [{"form": "A", "Si": {"neighbours_A": {"Au": [2.37, 2.37, 2.37, 2.37, 2.37, 2.38]}, "next_atom_beyond_those_A": 3.55, "Voronoi_volume_A3": 13.2, "from_the_nearest_Au_site_A": 2.05, "Bader_charge_e": 1.64}, "over_the_lowest_form_eV": {"r²SCAN": 0.0}}, {"form": "B", "Si": {"neighbours_A": {"Au": [2.27, 2.28, 2.29, 2.29]}, "next_atom_beyond_those_A": 3.38, "Voronoi_volume_A3": 15.6, "from_the_nearest_Au_site_A": 1.75, "Bader_charge_e": 1.93}, "over_the_lowest_form_eV": {"r²SCAN": 0.52}}], "lowest_form_over_the_lowest_state_of_Si_here_eV": {"r²SCAN": 0.74, "PBEsol": 1.22, "RPBE": 0.6}, "main_hops": [{"hop": 1, "between_forms": ["A", "B"], "atoms_that_move_A": [["Si", 1.77]], "Si_at_the_top": {"neighbours_A": {"Au": [2.27, 2.27, 2.28, 2.34]}, "next_atom_beyond_those_A": 3.15, "Voronoi_volume_A3": 15.4, "Bader_charge_e": 1.87}, "top_over_its_two_ends_eV": {"r²SCAN": [0.53, 0.01]}, "top_over_the_lowest_form_eV": {"r²SCAN": 0.53}}], "lowest_route_in_any_direction": {"hops_in_a_repeat": 2, "repeat_A": 2.91, "highest_hop": 1, "migration_barrier_eV": {"r²SCAN": 0.53, "PBEsol": 0.63, "RPBE": 0.49}}}], "at_the_boundary": [{"defect": "Si on a site", "searched": {"PET-MAD": {"starts": 42, "forms": 28}, "r²SCAN": {"forms": 4}}, "forms": [{"form": "A", "Si": {"height_A": 2.73, "neighbours_A": {"Au": [2.42, 2.47, 2.5, 2.5, 2.6, 2.68, 2.68]}, "next_atom_beyond_those_A": 3.15, "Voronoi_volume_A3": 14.8, "from_the_nearest_Au_site_A": 1.03, "Bader_charge_e": 1.12}, "host_atoms_well_off_their_sites": 4, "over_the_lowest_form_eV": {"r²SCAN": 0.0}}, {"form": "B", "Si": {"height_A": 2.72, "neighbours_A": {"Au": [2.41, 2.47, 2.49, 2.5, 2.6, 2.69, 2.69]}, "next_atom_beyond_those_A": 3.14, "Voronoi_volume_A3": 14.8, "from_the_nearest_Au_site_A": 1.01, "Bader_charge_e": 1.13}, "host_atoms_well_off_their_sites": 4, "over_the_lowest_form_eV": {"r²SCAN": 0.01}}, {"form": "C", "Si": {"height_A": 2.7, "neighbours_A": {"Au": [2.39, 2.46, 2.51, 2.53, 2.54, 2.66, 2.67, 3.0, 3.03]}, "next_atom_beyond_those_A": 3.43, "Voronoi_volume_A3": 14.2, "from_the_nearest_Au_site_A": 0.9, "Bader_charge_e": 1.13}, "host_atoms_well_off_their_sites": 3, "over_the_lowest_form_eV": {"r²SCAN": 0.06}}], "lowest_form_over_the_lowest_state_of_Si_here_eV": {"r²SCAN": 0.0, "PBEsol": 0.0, "RPBE": 0.0}}, {"defect": "Si in place of Au, with one Au vacancy", "searched": {"PET-MAD": {"starts": 292, "forms": 432, "paths": 875}, "r²SCAN": {"forms": 63, "paths": 39, "further_tops_looked_at": 116}}, "forms": [{"form": "A", "Si": {"height_A": 1.89, "neighbours_A": {"Au": [2.4, 2.44, 2.5, 2.5, 2.64, 2.65, 2.66]}, "next_atom_beyond_those_A": 3.24, "Voronoi_volume_A3": 15.1, "from_the_nearest_Au_site_A": 0.85, "Bader_charge_e": 1.18}, "emptiest_Au_site_before_it_was_emptied": {"height_A": 1.13, "neighbours_A": {"Au": [2.77, 2.77, 2.85, 2.86, 2.86, 2.86, 2.89, 2.9, 3.09, 3.1]}, "next_atom_beyond_those_A": 3.58, "Voronoi_volume_A3": 18.6}, "nearest_atom_to_that_site_now_A": 2.6, "Si_to_that_A": 3.15, "host_atoms_well_off_their_sites": 2, "over_the_lowest_form_eV": {"r²SCAN": 0.0}}, {"form": "B", "Si": {"height_A": 0.28, "neighbours_A": {"Au": [2.37, 2.38, 2.38, 2.45, 2.45]}, "next_atom_beyond_those_A": 3.14, "Voronoi_volume_A3": 17.4, "from_the_nearest_Au_site_A": 2.07, "Bader_charge_e": 1.44}, "emptiest_Au_site_before_it_was_emptied": {"height_A": 0.66, "neighbours_A": {"Au": [2.8, 2.8, 2.83, 2.83, 2.84, 2.85, 2.85, 3.0, 3.1, 3.11, 3.23]}, "next_atom_beyond_those_A": 3.78, "Voronoi_volume_A3": 18.3}, "nearest_atom_to_that_site_now_A": 2.24, "Si_to_that_A": 2.24, "host_atoms_well_off_their_sites": 2, "over_the_lowest_form_eV": {"r²SCAN": 0.02}}, {"form": "C", "Si": {"height_A": 0.75, "neighbours_A": {"Au": [2.35, 2.42, 2.44, 2.48, 2.49, 2.53]}, "next_atom_beyond_those_A": 3.75, "Voronoi_volume_A3": 17.2, "from_the_nearest_Au_site_A": 1.83, "Bader_charge_e": 1.3}, "emptiest_Au_site_before_it_was_emptied": {"height_A": 1.32, "neighbours_A": {"Au": [2.73, 2.82, 2.83, 2.83, 2.89, 2.9, 2.91, 2.91, 2.96, 2.96]}, "next_atom_beyond_those_A": 3.85, "Voronoi_volume_A3": 18.7}, "nearest_atom_to_that_site_now_A": 2.09, "Si_to_that_A": 2.09, "host_atoms_well_off_their_sites": 2, "over_the_lowest_form_eV": {"r²SCAN": 0.04}}, {"form": "D", "Si": {"height_A": 0.3, "neighbours_A": {"Au": [2.37, 2.38, 2.38, 2.45, 2.45]}, "next_atom_beyond_those_A": 3.12, "Voronoi_volume_A3": 17.4, "from_the_nearest_Au_site_A": 2.07, "Bader_charge_e": 1.45}, "emptiest_Au_site_before_it_was_emptied": {"height_A": 0.67, "neighbours_A": {"Au": [2.8, 2.81, 2.83, 2.83, 2.84, 2.86, 2.86, 3.0, 3.09, 3.11, 3.23]}, "next_atom_beyond_those_A": 3.79, "Voronoi_volume_A3": 18.3}, "nearest_atom_to_that_site_now_A": 2.22, "Si_to_that_A": 2.22, "host_atoms_well_off_their_sites": 2, "over_the_lowest_form_eV": {"r²SCAN": 0.05}}, {"form": "E", "Si": {"height_A": 0.17, "neighbours_A": {"Au": [2.49, 2.53, 2.56, 2.57, 2.57, 2.58, 2.59]}, "next_atom_beyond_those_A": 3.16, "Voronoi_volume_A3": 16.0, "from_the_nearest_Au_site_A": 1.5, "Bader_charge_e": 0.97}, "emptiest_Au_site_before_it_was_emptied": {"height_A": 0.21, "neighbours_A": {"Au": [2.73, 2.76, 2.78, 2.79, 2.81, 2.82, 2.82, 2.82, 3.09, 3.1]}, "next_atom_beyond_those_A": 3.82, "Voronoi_volume_A3": 17.9}, "nearest_atom_to_that_site_now_A": 1.7, "Si_to_that_A": 3.81, "host_atoms_well_off_their_sites": 1, "over_the_lowest_form_eV": {"r²SCAN": 0.06}}, {"form": "F", "Si": {"height_A": 0.45, "neighbours_A": {"Au": [2.42, 2.44, 2.49, 2.5, 2.5, 2.55]}, "next_atom_beyond_those_A": 3.43, "Voronoi_volume_A3": 15.9, "from_the_nearest_Au_site_A": 1.47, "Bader_charge_e": 1.2}, "emptiest_Au_site_before_it_was_emptied": {"height_A": 1.32, "neighbours_A": {"Au": [2.73, 2.82, 2.83, 2.83, 2.89, 2.9, 2.91, 2.91, 2.96, 2.96]}, "next_atom_beyond_those_A": 3.85, "Voronoi_volume_A3": 18.7}, "nearest_atom_to_that_site_now_A": 2.43, "Si_to_that_A": 3.49, "over_the_lowest_form_eV": {"r²SCAN": 0.2}}, {"form": "G", "Si": {"height_A": 0.14, "neighbours_A": {"Au": [2.44, 2.44, 2.49, 2.51, 2.58, 2.59]}, "next_atom_beyond_those_A": 3.52, "Voronoi_volume_A3": 16.8, "from_the_nearest_Au_site_A": 0.69, "Bader_charge_e": 1.13}, "emptiest_Au_site_before_it_was_emptied": {"height_A": 3.26, "neighbours_A": {"Au": [2.8, 2.86, 2.88, 2.88, 2.88, 2.89, 2.89, 2.91, 2.91, 2.92, 3.0]}, "next_atom_beyond_those_A": 3.63, "Voronoi_volume_A3": 17.9}, "nearest_atom_to_that_site_now_A": 2.38, "Si_to_that_A": 3.18, "host_atoms_well_off_their_sites": 2, "over_the_lowest_form_eV": {"r²SCAN": 0.27}}, {"form": "H", "Si": {"height_A": 0.16, "neighbours_A": {"Au": [2.42, 2.45, 2.55, 2.55, 2.59, 2.73, 2.73]}, "next_atom_beyond_those_A": 3.17, "Voronoi_volume_A3": 15.6, "from_the_nearest_Au_site_A": 1.15, "Bader_charge_e": 1.02}, "emptiest_Au_site_before_it_was_emptied": {"height_A": 0.66, "neighbours_A": {"Au": [2.8, 2.8, 2.83, 2.83, 2.84, 2.85, 2.85, 3.0, 3.1, 3.11, 3.23]}, "next_atom_beyond_those_A": 3.78, "Voronoi_volume_A3": 18.3}, "nearest_atom_to_that_site_now_A": 2.39, "Si_to_that_A": 3.52, "host_atoms_well_off_their_sites": 1, "over_the_lowest_form_eV": {"r²SCAN": 0.27}}], "lowest_form_over_the_lowest_state_of_Si_here_eV": {"r²SCAN": 0.36, "PBEsol": 0.56, "RPBE": 0.21}, "main_hops": [{"hop": 1, "between_forms": ["F", "E"], "atoms_that_move_A": [["Au", 1.92], ["Au", 1.25], ["Si", 1.16], ["Au", 1.14]], "Si_at_the_top": {"height_A": 0.47, "neighbours_A": {"Au": [2.39, 2.43, 2.47, 2.51, 2.54]}, "next_atom_beyond_those_A": 2.86, "Voronoi_volume_A3": 16.4, "Bader_charge_e": 1.16}, "top_over_its_two_ends_eV": {"r²SCAN": [0.12, 0.26]}, "top_over_the_lowest_form_eV": {"r²SCAN": 0.32}}, {"hop": 2, "between_forms": ["H", "one that isn't listed"], "atoms_that_move_A": [["Au", 2.3], ["Au", 1.08], ["Au", 1.05], ["Si", 0.87]], "Si_at_the_top": {"height_A": 0.04, "neighbours_A": {"Au": [2.43, 2.49, 2.5, 2.55, 2.59, 2.8, 2.88, 3.07]}, "next_atom_beyond_those_A": 3.32, "Voronoi_volume_A3": 15.8, "Bader_charge_e": 1.03}, "top_over_the_lowest_form_eV": {"r²SCAN": 0.33}}, {"hop": 3, "between_forms": ["F", "H"], "atoms_that_move_A": [["Au", 2.35], ["Au", 1.52], ["Au", 1.12], ["Si", 0.95], ["Au", 0.8]], "Si_at_the_top": {"height_A": 0.21, "neighbours_A": {"Au": [2.47, 2.48, 2.48, 2.51, 2.55, 2.59, 2.78]}, "next_atom_beyond_those_A": 3.22, "Voronoi_volume_A3": 15.4, "Bader_charge_e": 1.04}, "top": "A saddle that converged only to 0.16 eV/Å.", "top_over_its_two_ends_eV": {"r²SCAN": [0.16, 0.08]}}, {"hop": 4, "between_forms": ["one that isn't listed", "one that isn't listed"], "atoms_that_move_A": [["Au", 1.5]], "Au_at_the_top": {"height_A": 0.47, "neighbours_A": {"Au": [2.75, 2.75, 2.78, 2.79, 2.79, 2.81, 3.0, 3.06], "Si": [3.35]}, "next_atom_beyond_those_A": 3.57, "Voronoi_volume_A3": 20.1, "Bader_charge_e": -0.03}}, {"hop": 5, "between_forms": ["one that isn't listed", "one that isn't listed"], "atoms_that_move_A": [["Au", 2.65], ["Au", 0.86]], "Au_at_the_top": {"height_A": 0.46, "neighbours_A": {"Si": [2.48], "Au": [2.7, 2.74, 2.89, 2.89, 2.96, 3.02, 3.18]}, "next_atom_beyond_those_A": 3.62, "Voronoi_volume_A3": 20.8, "Bader_charge_e": -0.14}}, {"hop": 6, "between_forms": ["one that isn't listed", "one that isn't listed"], "atoms_that_move_A": [["Au", 2.8], ["Au", 1.23], ["Au", 1.0], ["Si", 0.98], ["Au", 0.91]], "Si_at_the_top": {"height_A": 0.35, "neighbours_A": {"Au": [2.45, 2.46, 2.46, 2.48, 2.51, 2.77, 2.8]}, "next_atom_beyond_those_A": 3.38, "Voronoi_volume_A3": 15.8, "Bader_charge_e": 1.13}}, {"hop": 7, "between_forms": ["one that isn't listed", "D"], "atoms_that_move_A": [["Si", 2.07]], "Si_at_the_top": {"height_A": 1.42, "neighbours_A": {"Au": [2.4, 2.43, 2.44, 2.44, 2.45]}, "next_atom_beyond_those_A": 2.95, "Voronoi_volume_A3": 16.2, "Bader_charge_e": 1.16}, "top_over_the_lowest_form_eV": {"r²SCAN": 0.43}}, {"hop": 8, "between_forms": ["G", "one that isn't listed"], "atoms_that_move_A": [["Au", 2.12], ["Au", 1.35], ["Au", 1.14]], "Au_at_the_top": {"height_A": 2.27, "neighbours_A": {"Si": [2.49], "Au": [2.8, 2.85, 2.92, 2.98, 3.05, 3.07, 3.16]}, "next_atom_beyond_those_A": 3.57, "Voronoi_volume_A3": 21.6}, "top_over_the_lowest_form_eV": {"r²SCAN": 0.43}}, {"hop": 9, "between_forms": ["D", "G"], "atoms_that_move_A": [["Au", 2.36], ["Si", 1.77]], "Si_at_the_top": {"height_A": 0.18, "neighbours_A": {"Au": [2.37, 2.39, 2.39, 2.62, 2.65, 2.91]}, "next_atom_beyond_those_A": 3.16, "Voronoi_volume_A3": 17.4, "Bader_charge_e": 1.23}, "top_over_its_two_ends_eV": {"r²SCAN": [0.41, 0.19]}, "top_over_the_lowest_form_eV": {"r²SCAN": 0.45}}], "lowest_route_along_[001]": {"highest_hop": 6, "migration_barrier_eV": {"r²SCAN": 0.4, "PBEsol": 0.46, "RPBE": 0.44}}, "lowest_route_along_[1-30]": {"highest_hop": 9, "migration_barrier_eV": {"r²SCAN": 0.45, "PBEsol": 0.51, "RPBE": 0.46}}}, {"defect": "Si as an interstitial, or on a site beside an interstitial Au atom", "searched": {"PET-MAD": {"starts": 294, "forms": 119, "paths": 1066}, "r²SCAN": {"forms": 36, "paths": 23, "further_tops_looked_at": 42}}, "forms": [{"form": "A", "Si": {"height_A": 2.4, "neighbours_A": {"Au": [2.36, 2.49, 2.49, 2.5, 2.5, 2.5, 2.59]}, "next_atom_beyond_those_A": 3.38, "Voronoi_volume_A3": 14.5, "from_the_nearest_Au_site_A": 1.89, "Bader_charge_e": 1.27}, "host_atoms_well_off_their_sites": 5, "over_the_lowest_form_eV": {"r²SCAN": 0.0}}, {"form": "B", "Si": {"height_A": 3.34, "neighbours_A": {"Au": [2.36, 2.48, 2.48, 2.49, 2.5, 2.5, 2.58]}, "next_atom_beyond_those_A": 3.4, "Voronoi_volume_A3": 14.4, "from_the_nearest_Au_site_A": 0.92, "Bader_charge_e": 1.29}, "Au_atom_farthest_off_a_site": {"height_A": 2.3, "neighbours_A": {"Au": [2.73, 2.75, 2.76, 2.76, 2.8, 2.81, 2.84, 2.88, 3.08, 3.09]}, "next_atom_beyond_those_A": 3.81, "Voronoi_volume_A3": 17.9, "from_the_nearest_Au_site_A": 1.7}, "Si_to_that_A": 4.66, "host_atoms_well_off_their_sites": 4, "over_the_lowest_form_eV": {"r²SCAN": 0.02}}, {"form": "C", "Si": {"height_A": 3.34, "neighbours_A": {"Au": [2.36, 2.48, 2.49, 2.49, 2.5, 2.5, 2.58]}, "next_atom_beyond_those_A": 3.41, "Voronoi_volume_A3": 14.4, "from_the_nearest_Au_site_A": 0.77, "Bader_charge_e": 1.29}, "Au_atom_farthest_off_a_site": {"height_A": 0.17, "neighbours_A": {"Au": [2.88, 2.88, 2.89, 2.89, 2.9, 2.9, 2.9, 2.94, 2.94, 2.94, 2.95, 2.96]}, "next_atom_beyond_those_A": 4.07, "Voronoi_volume_A3": 17.5, "from_the_nearest_Au_site_A": 1.62}, "Si_to_that_A": 4.7, "host_atoms_well_off_their_sites": 4, "over_the_lowest_form_eV": {"r²SCAN": 0.02}}, {"form": "D", "Si": {"height_A": 2.31, "neighbours_A": {"Au": [2.38, 2.42, 2.43, 2.45, 2.46, 2.46]}, "next_atom_beyond_those_A": 3.2, "Voronoi_volume_A3": 14.7, "from_the_nearest_Au_site_A": 1.72, "Bader_charge_e": 1.4}, "host_atoms_well_off_their_sites": 5, "over_the_lowest_form_eV": {"r²SCAN": 0.17}}, {"form": "E", "Si": {"height_A": 0.57, "neighbours_A": {"Au": [2.35, 2.43, 2.44, 2.45, 2.49, 2.59, 2.67]}, "next_atom_beyond_those_A": 3.22, "Voronoi_volume_A3": 13.9, "from_the_nearest_Au_site_A": 1.95, "Bader_charge_e": 1.31}, "host_atoms_well_off_their_sites": 2, "over_the_lowest_form_eV": {"r²SCAN": 0.49}}, {"form": "F", "Si": {"height_A": 1.02, "neighbours_A": {"Au": [2.41, 2.45, 2.45, 2.47, 2.47, 2.5]}, "next_atom_beyond_those_A": 3.45, "Voronoi_volume_A3": 15.5, "from_the_nearest_Au_site_A": 0.74, "Bader_charge_e": 1.3}, "Au_atom_farthest_off_a_site": {"height_A": 0.27, "neighbours_A": {"Si": [2.41], "Au": [2.66, 2.68, 2.77, 2.78, 2.88, 2.93, 3.13]}, "next_atom_beyond_those_A": 3.17, "Voronoi_volume_A3": 17.4, "from_the_nearest_Au_site_A": 1.7}, "Si_to_that_A": 2.41, "host_atoms_well_off_their_sites": 1, "over_the_lowest_form_eV": {"r²SCAN": 0.59}}], "lowest_form_over_the_lowest_state_of_Si_here_eV": {"r²SCAN": 0.01, "PBEsol": 0.13, "RPBE": 0.01}, "main_hops": [{"hop": 1, "between_forms": ["one that isn't listed", "one that isn't listed"], "atoms_that_move_A": [["Si", 2.15]], "Si_at_the_top": {"height_A": 2.93, "neighbours_A": {"Au": [2.35, 2.39, 2.48, 2.49, 2.58, 2.63, 2.75]}, "next_atom_beyond_those_A": 3.13, "Voronoi_volume_A3": 14.6, "Bader_charge_e": 1.23}, "top_over_the_lowest_form_eV": {"r²SCAN": 0.35}}, {"hop": 2, "between_forms": ["A", "B"], "atoms_that_move_A": [["Si", 2.29], ["Au", 1.22]], "Si_at_the_top": {"height_A": 2.84, "neighbours_A": {"Au": [2.35, 2.38, 2.47, 2.48, 2.56, 2.62, 2.82]}, "next_atom_beyond_those_A": 3.08, "Voronoi_volume_A3": 14.6, "Bader_charge_e": 1.24}, "top_over_its_two_ends_eV": {"r²SCAN": [0.35, 0.33]}, "top_over_the_lowest_form_eV": {"r²SCAN": 0.35}}, {"hop": 3, "between_forms": ["B", "D"], "atoms_that_move_A": [["Si", 2.33], ["Au", 1.0]], "Si_at_the_top": {"height_A": 2.76, "neighbours_A": {"Au": [2.35, 2.37, 2.47, 2.49, 2.59, 2.63, 2.69]}, "next_atom_beyond_those_A": 3.18, "Voronoi_volume_A3": 14.5, "Bader_charge_e": 1.25}, "top_over_its_two_ends_eV": {"r²SCAN": [0.22]}}, {"hop": 4, "between_forms": ["one that isn't listed", "D"], "atoms_that_move_A": [["Si", 2.13]], "Si_at_the_top": {"height_A": 2.81, "neighbours_A": {"Au": [2.35, 2.37, 2.47, 2.47, 2.58, 2.64, 2.77]}, "next_atom_beyond_those_A": 3.09, "Voronoi_volume_A3": 14.5, "Bader_charge_e": 1.25}}, {"hop": 5, "between_forms": ["one that isn't listed", "one that isn't listed"], "atoms_that_move_A": [["Si", 2.4], ["Au", 1.19]], "Si_at_the_top": {"height_A": 0.81, "neighbours_A": {"Au": [2.31, 2.36, 2.37, 2.56]}, "next_atom_beyond_those_A": 2.84, "Voronoi_volume_A3": 17.0, "Bader_charge_e": 1.35}, "top_over_the_lowest_form_eV": {"r²SCAN": 0.79}}, {"hop": 6, "between_forms": ["E", "F"], "atoms_that_move_A": [["Si", 1.79], ["Au", 1.48], ["Au", 0.85]], "Si_at_the_top": {"height_A": 0.09, "neighbours_A": {"Au": [2.41, 2.42, 2.47, 2.47, 2.57, 2.74]}, "next_atom_beyond_those_A": 3.03, "Voronoi_volume_A3": 15.6, "Bader_charge_e": 1.14}, "top_over_its_two_ends_eV": {"r²SCAN": [0.27]}, "top_over_the_lowest_form_eV": {"r²SCAN": 0.86}}], "lowest_route_along_[001]": {"highest_hop": 4, "migration_barrier_eV": {"r²SCAN": 0.39, "PBEsol": 0.4, "RPBE": 0.36}}, "lowest_route_along_[1-30]": {"highest_hop": 6, "migration_barrier_eV": {"r²SCAN": 0.86, "PBEsol": 0.93, "RPBE": 0.77}}}], "result": {"in the perfect crystal": {"carried_in_r²SCAN_by": "Si in place of Au, with one Au vacancy", "activation_energy_eV": {"r²SCAN": 0.29, "PBEsol": 0.62, "RPBE": 0.21}}, "along [001]": {"carried_in_r²SCAN_by": "Si as an interstitial, or on a site beside an interstitial Au atom"}, "along [1-30]": {"carried_in_r²SCAN_by": "Si in place of Au, with one Au vacancy", "activation_energy_eV": {"r²SCAN": 0.81, "PBEsol": 1.05, "RPBE": 0.67}}, "segregation_energy_eV_negative_if_bound": {"r²SCAN": -1.16, "PBEsol": -1.18, "RPBE": -1.02}, "with_the_segregation_energy_counted": {"about": "That difference plus the segregation energy is the change in the activation energy of the flux of Si, while it's dilute and in equilibrium with the perfect crystal. A strongly bound one soon fills its sites, and then gains less.", "easiest_direction_less_the_perfect_crystal_eV": {"r²SCAN": -1.05, "PBEsol": -1.28, "RPBE": -0.87}, "agreement": "The methods agree on the sign. In r²SCAN, PBEsol and RPBE that flux has a lower activation energy along the boundary. They span 0.41 eV, or 32% of the largest."}, "log10_rates": {"about": "The common logarithm of (kT/h) exp(−E/kT), per second, with that activation energy as E. The prefactor is assumed, and entropies and correlation are left out, so it may be off by a few powers of ten.", "at_100_C": {"easiest direction": {"r²SCAN": 7.5, "PBEsol": 5.9, "RPBE": 7.9, "spread": 2.0}, "perfect crystal": {"r²SCAN": 9.0, "PBEsol": 4.5, "RPBE": 10.1, "spread": 5.6}}, "at_400_C": {"easiest direction": {"r²SCAN": 10.2, "PBEsol": 9.3, "RPBE": 10.4, "spread": 1.1}, "perfect crystal": {"r²SCAN": 11.0, "PBEsol": 8.5, "RPBE": 11.6, "spread": 3.1}}}}, "structures": {"of": "Si as an interstitial, or on a site beside an interstitial Au atom, at the boundary, relaxed in r²SCAN", "cell_A": [[4.1245, 6.5214, 0.0], [-4.1245, 6.5214, 0.0], [0.0, 0.0, 24.7819]], "boundary_at_z_A": 12.39, "symbols": "Au Au Au Au Au Au Au Au Au Au Au Au Au Au Au Au Au Au Au Au Au Au Au Au Au Au Au Au Au Au Au Au Au Au Au Au Au Au Au Au Au Au Au Au Au Au Au Au Au Au Au Au Au Au Au Au Au Au Au Au Au Au Au Au Au Au Au Au Au Au Au Au Au Au Si", "lowest_form_A": [[1.03, 4.71, 0.21], [-3.1, 6.75, 0.44], [-1.19, 8.83, 0.66], [-0.87, 2.31, 0.67], [1.03, 7.2, 1.32], [3.19, 5.26, 1.93], [-1.13, 5.27, 1.93], [3.11, 7.11, 22.86], [-1.05, 7.11, 22.86], [1.03, 2.49, 23.34], [1.03, 8.75, 23.65], [-0.49, 11.14, 24.03], [-1.59, 4.63, 24.04], [1.03, 9.79, 2.4], [1.03, 3.2, 2.58], [-1.05, 7.79, 3.24], [3.12, 7.79, 3.24], [-3.1, 5.85, 3.82], [1.03, 5.83, 3.84], [-1.05, 3.88, 4.46], [-1.01, 10.4, 4.46], [1.03, 8.47, 5.12], [1.03, 1.93, 5.14], [-1.03, 6.48, 5.77], [3.09, 6.48, 5.77], [1.03, 4.53, 6.42], [1.03, 11.05, 6.42], [-1.02, 2.58, 7.06], [-1.04, 9.1, 7.07], [-3.09, 7.14, 7.72], [1.03, 7.14, 7.68], [3.1, 5.19, 8.35], [-1.04, 5.18, 8.34], [1.03, 3.23, 9.01], [1.03, 9.72, 9.0], [3.08, 7.78, 9.65], [-1.02, 7.78, 9.66], [-3.09, 5.82, 10.32], [1.03, 5.87, 10.24], [-0.96, 10.38, 10.92], [-1.1, 3.87, 10.91], [1.03, 1.84, 11.51], [1.04, 8.41, 11.67], [-1.0, 6.47, 12.33], [3.07, 6.47, 12.32], [1.03, 4.47, 12.6], [1.04, 11.08, 13.0], [-0.48, 5.06, 14.88], [-3.1, 7.21, 14.16], [1.05, 7.45, 14.48], [-1.09, 2.61, 13.58], [-0.96, 9.11, 13.58], [2.59, 5.06, 14.86], [-3.08, 5.01, 15.81], [3.19, 7.31, 16.32], [-1.11, 7.33, 16.31], [1.04, 9.05, 16.94], [1.03, 2.68, 17.11], [-0.99, 4.55, 17.61], [-1.06, 11.06, 17.6], [1.04, 6.49, 18.14], [-3.08, 6.5, 18.28], [-0.98, 8.48, 18.96], [-1.07, 1.96, 18.96], [1.03, 10.39, 19.5], [1.04, 3.96, 19.64], [3.03, 5.89, 20.17], [-0.95, 5.89, 20.18], [-3.09, 7.89, 20.78], [1.03, 7.83, 20.93], [-0.99, 9.78, 21.58], [-1.07, 3.26, 21.58], [-3.1, 5.32, 21.87], [1.04, 5.23, 22.26], [-3.08, 9.61, 14.79]], "top_of_the_easiest_route_A": [[1.03, 4.71, 0.21], [-3.1, 6.75, 0.44], [-1.19, 8.83, 0.66], [-0.87, 2.31, 0.67], [1.03, 7.2, 1.32], [3.19, 5.26, 1.93], [-1.13, 5.27, 1.93], [3.11, 7.11, 22.86], [-1.05, 7.11, 22.86], [1.03, 2.49, 23.34], [1.03, 8.75, 23.65], [-0.49, 11.14, 24.03], [-1.59, 4.63, 24.04], [1.02, 9.78, 2.39], [1.02, 3.18, 2.57], [-1.08, 7.78, 3.23], [3.1, 7.78, 3.24], [-3.11, 5.83, 3.82], [1.01, 5.8, 3.84], [-1.08, 3.85, 4.45], [-1.04, 10.38, 4.46], [0.99, 8.43, 5.11], [1.0, 1.89, 5.14], [-1.08, 6.44, 5.77], [3.05, 6.44, 5.76], [0.98, 4.48, 6.4], [0.99, 10.99, 6.41], [-1.08, 2.52, 7.04], [-1.09, 9.04, 7.06], [-3.14, 7.06, 7.72], [0.95, 7.07, 7.68], [3.04, 5.12, 8.3], [-1.12, 5.11, 8.35], [0.94, 3.14, 8.98], [0.96, 9.63, 8.99], [3.01, 7.65, 9.61], [-1.11, 7.7, 9.7], [-3.17, 5.71, 10.36], [0.94, 5.75, 10.22], [-1.08, 10.37, 10.81], [-1.17, 3.75, 10.91], [0.85, 1.74, 11.51], [1.04, 8.23, 11.58], [-1.12, 6.27, 12.35], [3.05, 6.3, 12.48], [0.95, 4.37, 12.65], [1.01, 10.88, 13.05], [-0.48, 4.92, 14.93], [-3.11, 7.3, 14.23], [1.01, 7.31, 14.35], [-1.06, 2.52, 13.61], [-1.17, 8.96, 13.18], [2.34, 4.83, 14.99], [-3.07, 5.1, 15.84], [3.18, 7.26, 16.23], [-1.11, 7.42, 16.28], [1.26, 9.1, 17.07], [0.93, 2.81, 16.64], [-0.92, 4.68, 17.65], [-1.1, 11.1, 17.68], [1.07, 6.57, 18.2], [-3.05, 6.62, 18.23], [-0.98, 8.54, 18.94], [-0.92, 2.02, 18.94], [1.07, 10.46, 19.54], [1.06, 3.96, 19.59], [3.07, 5.93, 20.16], [-0.93, 5.94, 20.2], [-3.05, 7.9, 20.78], [1.07, 7.88, 20.93], [-0.98, 9.8, 21.58], [-1.04, 3.29, 21.58], [-3.09, 5.35, 21.9], [1.05, 5.25, 22.25], [-0.12, 9.54, 15.2]]}, "notes_on_the_results": {"doubts": ["For Si in place of Au, with one Au vacancy, at the boundary: its highest hop along [001] moves 5 atoms at once, by 6.9 Å in all, in a cell only 7.7 Å wide, so its barrier may depend on that width."]}, "run_times": ["search for forms and paths on the learned potential PET-MAD, 50 runs (73 to 109 atoms): 2 to 1,671 s each on 8 vCPUs (AMD EPYC, Intel Xeon).", "search for forms and paths on the learned potential PET-MAD, 2 runs (73 to 75 atoms): 2,890 to 3,748 s each on 16 vCPUs (AMD EPYC).", "force constants on the learned potential PET-MAD, from which DFT's optimiser starts, 43 runs (73 to 75 atoms): 29 to 175 s each on 8 vCPUs (AMD EPYC, Intel Xeon).", "r²SCAN relaxations of forms, paths and saddles in the DFT code, 56 runs (73 to 75 atoms): 13 to 184 s each on one H100.", "r²SCAN single point, with a search for lower electronic states, in the DFT code, 33 runs (73 to 75 atoms): 623 to 1,045 s each on 8 vCPUs (AMD EPYC, AMD EPYC 9755).", "PBEsol stresses of the perfect crystal, for its lattice, in the DFT code (1 atoms): 5 s on 16 vCPUs (AMD EPYC).", "PBEsol single point, with a search for lower electronic states, in the DFT code, 14 runs (73 to 75 atoms): 282 to 479 s each on 8 vCPUs (AMD EPYC, AMD EPYC 9755).", "RPBE stresses of the perfect crystal, for its lattice, in the DFT code (1 atoms): 8 s on 16 vCPUs (AMD EPYC).", "RPBE single point, with a search for lower electronic states, in the DFT code, 14 runs (73 to 75 atoms): 303 to 514 s each on 8 vCPUs (AMD EPYC, AMD EPYC 9755).", "r²SCAN relaxations of forms, paths and saddles in the DFT code, 34 runs (107 to 109 atoms): 118 to 7,562 s each on 8 vCPUs (AMD EPYC 9755).", "r²SCAN single point, with a search for lower electronic states, in the DFT code, 9 runs (107 to 109 atoms): 34 to 47 s each on one H100.", "PBEsol single point, with a search for lower electronic states, in the DFT code, 7 runs (107 to 109 atoms): 18 to 28 s each on one H100.", "RPBE single point, with a search for lower electronic states, in the DFT code, 7 runs (107 to 109 atoms): 13 to 16 s each on one H100.", "r²SCAN single point, with a search for lower electronic states, in the DFT code (108 atoms): 30 s on one H200.", "PBEsol single point, with a search for lower electronic states, in the DFT code (108 atoms): 18 s on one H200.", "RPBE single point, with a search for lower electronic states, in the DFT code (108 atoms): 16 s on one H200."]}